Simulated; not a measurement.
{"formula": "La5Ir2AuIn2", "space_group": "P4/mbm", "property": "orbital make-up of the electronic states", "method": {"name": "r²SCAN, with Löwdin's projections of the states", "program": "our DFT code", "known_error": "In our tests on 61 crystals, our DFT code and VASP agreed within 0.05 eV on a centre and 1 point on a share nine times in ten, but another choice of orbitals often changes a share by 10 to 60% of itself, and typically moves a centre by 0.1 eV, or by 0.3 for an early metal's d and 0.7 for a metal's p."}, "notes": ["Our DFT code projects the states on free atoms' orbitals, made orthogonal by Löwdin's method, and our own script averages over energy, so counts and shares are approximate.", "A shell's centre is the mean energy of the middle 80% of its filled states, over all its element's atoms, and its marks are the means around their 10% and 90% points. Its count includes its share of the bonds, so a formally empty shell has one too.", "Energies are from the Fermi level, and states are counted down to −12 eV, or −17 for La 5d, In 5s and In 5p. A shell may have gaps between its marks, so its centre is a mean and needn't be a level. Weight in a distant band can pull a mark far out, and the centre too.", "Densities of states are of both spins, and are converged to about 5%, except beside narrow peaks and in dips. Those at the Fermi level are averaged over about 0.1 eV, so beside a steep edge they take in its tail.", "The rest of the states lies in shells that aren't named, such as most elements' outer s, or in no orbital, as between the atoms. Most metals' empty p shells aren't projected on, so their neighbours' counts and shares take in part of that weight.", "The d shell of La is wide enough to take in part of the neighbours' states, so its weight in the filled states and at the Fermi level can be too high.", "The f shell of La is empty in the free atom, so its count is mixed in from other states, and its weight in the filled states and at the Fermi level depends much on the projection.", "These states are calculated without spin–orbit coupling, which would split Au 5d, In 5p and Ir 5d."], "values": {"filled_shells": {"La 5d": {"electrons_per_atom": 2.1, "centre_eV": -2.35, "lower_mark_eV": -5.0, "upper_mark_eV": -0.3}, "La 4f": {"electrons_per_atom": 0.2, "centre_eV": -2.0, "lower_mark_eV": -3.8, "upper_mark_eV": -0.2}, "Ir 5d": {"electrons_per_atom": 7.9, "centre_eV": -2.71, "lower_mark_eV": -3.5, "upper_mark_eV": -1.8}, "Au 5d": {"electrons_per_atom": 9.6, "centre_eV": -4.98, "lower_mark_eV": -5.2, "upper_mark_eV": -4.5}, "In 5s": {"electrons_per_atom": 1.3, "centre_eV": -5.22, "lower_mark_eV": -6.1, "upper_mark_eV": -2.2}, "In 5p": {"electrons_per_atom": 2.0, "centre_eV": -1.53, "lower_mark_eV": -3.7, "upper_mark_eV": -0.3}}, "states_at_the_fermi_level_per_eV_per_atom": 0.61, "mean_states_per_eV_per_atom_in_ranges_from_the_fermi_level": {"−1.5 to 0 eV": 0.61, "−0.3 to 0 eV": 0.7, "0 to 0.3 eV": 0.55, "0 to 1.5 eV": 0.86}, "shares_at_the_fermi_level_percent": {"La 5d": 54, "In 5p": 14, "La 4f": 7, "Ir 5d": 6, "In 5s": 1, "Au 5d": 1, "the rest": 17}, "states_at_the_fermi_level_per_eV_per_atom_of_its_element": {"La 5d": 0.66, "La 4f": 0.085, "Ir 5d": 0.19, "Au 5d": 0.049, "In 5s": 0.043, "In 5p": 0.43}}, "structure": {"cell": {"a": 12.187, "c": 3.831}, "sites": [["La", "2c", 0, 0.5, 0.5], ["La", "8j", 0.0686, 0.2051, 0.5], ["Ir", "4g", 0.3594, 0.8594, 0], ["Au", "2a", 0, 0, 0], ["In", "4g", 0.183, 0.683, 0]], "relaxed_in": "r²SCAN", "starting_structure": "a calculated one from the Alexandria database"}, "ground_state": {"method": "r²SCAN", "program": "our DFT code", "energy_above_hull_meV_per_atom": 59, "magnetic_order": "none"}, "notes_on_the_results": {"notes": ["Within 1.5 eV of the Fermi level the density of states, per eV and atom and averaged over about 0.1 eV, is highest (1.21) at the upper end of that range. Within 1.5 eV of the Fermi level it is lowest (0.31) at the lower end of that range."]}, "run_times": {"this_property": ["Our DFT code, r²SCAN single point with density of states (20 atoms, 81 k-points, 612-point k-mesh for the density of states): 2.4 min on 16 vCPUs (Intel Xeon)."]}}